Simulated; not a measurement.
{"formula": "Sc4Ni3Ga", "space_group": "R-3m", "property": "electric field gradients and quadrupole couplings", "method": {"name": "r²SCAN", "program": "our DFT code", "known_error": "In our tests on 74 crystals, 83 quadrupole couplings of various elements lay typically 10% from the measured ones, and within 25% four times in five, though small ones can be far off."}, "notes": ["The gradients are for atoms at rest. Vzz is the tensor's principal value of largest size. A coupling is the size of eQVzz/h, for the isotope's tabulated quadrupole moment Q (Stone, IAEA, INDC(NDS)-0833, 2021). A site's number counts its element's sites in the structure's order."], "caution": "Some of these results are doubtful; see the notes after them.", "structure": {"cell": {"a": 4.524, "c": 22.148}, "sites": [["Sc", "6c", 0, 0, 0.12], ["Sc", "6c", 0, 0, 0.371], ["Ni", "3a", 0, 0, 0], ["Ni", "6c", 0, 0, 0.2463], ["Ga", "3b", 0, 0, 0.5]], "relaxed_in": "r²SCAN", "starting_structure": "a calculated one from the Alexandria database"}, "values": {"sites": {"Sc1": {"Vzz_1e21_V_per_m2": -0.1, "asymmetry": 0.0, "isotope": "45Sc", "quadrupole_coupling_size_MHz": 0.554, "highest_NQR_line_MHz": 0.119}, "Sc2": {"Vzz_1e21_V_per_m2": -0.1, "asymmetry": 0.0, "isotope": "45Sc", "quadrupole_coupling_size_MHz": 0.533, "highest_NQR_line_MHz": 0.114}, "Ni1": {"Vzz_1e21_V_per_m2": 0.81, "asymmetry": 0.0, "isotope": "61Ni", "quadrupole_coupling_size_MHz": 3.15, "highest_NQR_line_MHz": 1.58}, "Ni2": {"Vzz_1e21_V_per_m2": 0.15, "asymmetry": 0.0, "isotope": "61Ni", "quadrupole_coupling_size_MHz": 0.6, "highest_NQR_line_MHz": 0.3}, "Ga": {"Vzz_1e21_V_per_m2": -1.42, "asymmetry": 0.0, "Vzz_axis": "along c (towards a neighbouring Sc)", "isotope": "69Ga", "quadrupole_coupling_size_MHz": 5.88, "highest_NQR_line_MHz": 2.94}}}, "ground_state": {"method": "r²SCAN", "program": "our DFT code", "energy_above_hull_meV_per_atom": 23, "magnetic_order": "none"}, "notes_on_the_results": {"notes": ["By Löwdin's projections, Ga's p orbital along the axis of Vzz holds 1.03 electrons, and the two across it 0.99 each on average. These counts move charge from anions to cations, so they compare only between sites with like neighbours, and to about 0.03 electron. In our tests an imbalance of under 0.2 electron followed the gradient poorly.", "The gradient at Ni1 and Ni2 is less sure than the known error says. In our repeats of gradients over 0.3 × 10²¹ V/m² that passed our other checks, our DFT code's and VASP's sizes differed by over a quarter at 17 of 48 sites of Ni and 12 of 44 of Ir, against 4% of all others.", "At Sc1, Sc2, Ni1 and Ni2, a coarser mesh of k-points may change the gradient by up to a quarter, or by 0.04 × 10²¹ V/m² where it is small."]}, "run_times": {"this_property": ["Our DFT code, r²SCAN single point with electric field gradients (8 atoms, 2,916 k-points): 13 s on 16 vCPUs (AMD EPYC).", "Our DFT code, r²SCAN single point with electric field gradients (8 atoms, 1,372 k-points): 30 s on 4 vCPUs (AMD EPYC).", "Our DFT code, r²SCAN single point (8 atoms, 864 k-points): 32 s on 4 vCPUs (AMD EPYC).", "Together these used 7.6 vCPU-minutes."]}}